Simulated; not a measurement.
{"step": "RuCp(CO)* → Ru(Cp)* + CO*", "abbreviations": {"Cp": "cyclopentadienyl, C5H5"}, "face": "Ru(10-15)", "about": "Part of a network of reactions for the thermal atomic layer deposition of Ru on itself. The slab was cut from the crystal at rev-vdW-DF2's lattice (a = 2.711, c = 4.276 Å), and is 7.2 Å thick, with its lowest 50% of atoms held. It has narrow (0001) terraces, between steps of both close-packed sorts. In rev-vdW-DF2's tests of this slab with Cl, CO and an adatom, a finer k-mesh than the energies' moved an energy of adsorption by up to 0.01 eV (0.6%), a wider cell (where the site was the same) by 0.01 eV (0.6%), and more held layers by 0.13 eV (7.0%), where the percentages are of those energies' mean size.", "method": "Plane-wave PAW DFT in our DFT code. rev-vdW-DF2 made the structures and vibrations, from starts that learned potentials proposed, and r²SCAN+rVV10, optB88-vdW and RPBE are single points on those structures. optB88-vdW is close kin to rev-vdW-DF2, so their agreement shows little, and RPBE has no dispersion, so it binds large fragments too weakly. A star marks what is adsorbed. Each fragment is alone in its cell on a clean face, where a film that grows is crowded and rough. Energies are electronic, with no zero-point energy unless they say so. The slab is Ru80, with its lowest 40 atoms held, in a cell of 1.35 nm² by 25 Å, with a dipole correction. Its k-mesh is 2×2 shifted for structures and 3×3 for energies, which are extrapolated from a Gaussian smearing of 0.2 eV. Each energy had a search for lower electronic states. rev-vdW-DF2's also tested for a magnet, and the other methods have spin only where it found one. Wavenumbers are with the slab held still, so by the reduced mass the stretch of a bond to one of its atoms is too low, by up to about half where that atom is much the lighter. Reactants and products are each at their lowest found, and apart, from runs that aren't among those timed here. Atoms count as bonded within 1.22 times the sum of their covalent radii plus 0.1 Å, and hollows of different stacking aren't told apart.", "search": "The learned potential PET-MAD began 18 scans and 40 guesses with the bonds half made, and refined the lowest, which it also tried at 24 other places. Another learned potential climbed from 32 copies of the lowest tops. DFT tried 4 of the lowest paths, and a lower one may exist. Moves between sites and conformers are taken to be faster than the step. One calculator jumped between all these structures, which is the likely cause of any warning on its trajectory's energy.", "known_errors": ["Against 15 barriers of small molecules on Ru, Rh, Ir and NiAl, derived from measurements (three are those of functionals that match molecular beams, one of them RPBE), the mean absolute error was 0.41 eV (46% of the mean size) in rev-vdW-DF2, 0.50 (55%) in r²SCAN+rVV10, 0.35 (39%) in optB88-vdW and 0.16 (18%) in RPBE. On average rev-vdW-DF2 put the 7 from the gas 0.56 eV (77%) too low, the 5 splittings on the surface 0.29 eV (31%) too low and the 3 recombinations 0.28 eV (22%) too high. In rev-vdW-DF2, 29 differences between them of over 0.2 eV (0.87 on average) were 58% off, and 86% had the right sign. So rev-vdW-DF2 missed our pass mark (0.2 eV and 25%, with differences under 50% off and 85% right in sign). RPBE met it. Trends between faces are barely tested. No measured case had a halogen, a precursor or a large ligand, or was on Mo or a silicide.", "In all 26 whole reactions that were checked against tabulated enthalpies (of metal halides, carbonyls and RuO₄), all four methods put the way from the gaseous precursor to the film too far uphill, by a mean 1.6 to 1.9 eV a molecule (47% to 57% of the mean size). Their spread doesn't show this error, and how it's shared among the steps is unknown.", "A random 162 steps were searched again on PET-MAD alone, about three times as hard and from another seed. In rev-vdW-DF2 its top was over 0.1 eV lower (about 14% of a typical barrier) in 24, and that much higher in 11. Only 10 of the lower ones were converged saddles that lead to the products, and those were at most 0.5 eV lower.", "As a test of the program alone, VASP made r²SCAN+rVV10 single points on the same structures for 1099 steps of smaller fragments without spin. Its barriers differed from our DFT code's by a mean 0.004 eV (0.6% of their mean size), and by at most 0.03."], "outcome": "The top is a saddle that was converged on DFT's forces, with a negative curvature along its mode. DFT relaxations from its two sides gave the structures before and after it. Those could stop at 0.05 eV/Å, so either may be a shelf and no true minimum.", "top_above_the_reactants_eV": {"rev-vdW-DF2": 0.28, "r²SCAN+rVV10": 0.28, "optB88-vdW": 0.28, "RPBE": 0.25, "range": "0.03 eV, 11% of their mean size (0.00 eV without RPBE)"}, "reaction_energy_eV": {"rev-vdW-DF2": -0.18, "r²SCAN+rVV10": -0.23, "optB88-vdW": -0.11, "RPBE": 0.06, "range": "0.29 eV, 200% of their mean size (0.12 eV without RPBE)", "signs": "differ, but only by RPBE's"}, "rates": {"about": "By transition-state theory, at kT/h over the highest in free energy of the top and the two sides, with no tunnelling, diffusion or count of equivalent paths. Where two fragments meet, a constant is per site, and is to be multiplied by both coverages. The adsorbate's atoms vibrate harmonically on a rigid slab, with imaginary modes and those under 50 cm⁻¹ raised to that, which understates the entropy of what is loosely bound.", "°C": [200, 300, 400], "forward": {"rev-vdW-DF2_zero_point_change_to_the_top_eV": -0.03, "rev-vdW-DF2_prefactor_over_the_top_at_300_°C_per_s": "8.5e+12", "log10_rate_constant_per_s": {"rev-vdW-DF2": [10.2, 10.8, 11.1], "r²SCAN+rVV10": [10.2, 10.7, 11.1], "optB88-vdW": [10.2, 10.7, 11.1], "RPBE": [10.5, 11.0, 11.3], "range": [0.3, 0.3, 0.2], "range_without_RPBE": [0.0, 0.1, 0.0]}}, "backward": {"rev-vdW-DF2_zero_point_change_to_the_top_eV": 0.01, "rev-vdW-DF2_prefactor_over_the_top_at_300_°C_per_s": "3.4e+13", "log10_rate_constant_per_s": {"rev-vdW-DF2": [8.6, 9.5, 10.1], "r²SCAN+rVV10": [8.0, 9.0, 9.7], "optB88-vdW": [9.3, 10.1, 10.6], "RPBE": [11.4, 11.8, 12.1], "range": [3.4, 2.8, 2.4], "range_without_RPBE": [1.3, 1.1, 0.9]}}}, "in_rev-vdW-DF2": {"apart": {"RuCp(CO)*": "Ru to 5 Ru; C to 1 Ru (×5)", "Ru(Cp)*": "Ru to 5 Ru; C to 1 Ru (×4)", "CO*": "C to 3 Ru; O to 2 Ru"}, "along_the_path": {"before": {"eV_against_the_top_on_the_structures_mesh": -0.25, "parting_Ru1–C12_Å": 2.03, "bonded": "Ru to 5 Ru; C to 1 Ru (×5)"}, "top": {"eV_against_the_top_on_the_structures_mesh": 0.0, "parting_Ru1–C12_Å": 2.66, "bonded": "Ru to 5 Ru; C to 1 Ru (×5)"}, "after": {"eV_against_the_top_on_the_structures_mesh": -0.29, "parting_Ru1–C12_Å": 3.44, "bonded": "Ru to 5 Ru; C to 1 Ru (×4); C to 3 Ru"}}, "at_the_top": {"bonds_to_the_slab_Å": {"Ru1–Ru(s)": [2.52, 2.52, 2.56, 2.62, 2.62], "C2–Ru(s)": [2.35], "C6–Ru(s)": [2.35], "C8–Ru(s)": [2.24], "C10–Ru(s)": [2.24], "C12–Ru(s)": [1.9]}, "own_bonds_Å": {"Ru1–C4": 2.11, "C2–C4": 1.46, "C4–C6": 1.46, "C6–C8": 1.44, "C2–C10": 1.44, "C8–C10": 1.47, "C12–O13": 1.18}, "bader_charge_e": -0.51, "bader_charges_e": {"Ru1": 0.21, "C2": -0.12, "C4": -0.15, "C6": -0.12, "C8": -0.12, "C10": -0.12, "C12": 0.71, "O13": -1.12}, "work_function_eV": {"clean": 4.87, "with_it": 4.5}, "d_band_centre_of_the_bonded_atoms_when_clean_eV": -1.45, "largest_move_of_a_slab_atom_Å": 0.2, "wavenumbers_cm-1": "144i 43 83 97 108 167 171 182 197 281 286 359 382 412 579 608 742 751 753 764 769 857 862 930 944 992 1022 1031 1223 1272 1283 1341 1354 1826 3058 3093 3101 3111 3115", "structure_Å": "Ru1 0.00 0.00 0.57; C2 1.84 -0.98 2.22; H3 1.69 -2.00 2.56; C4 0.89 0.10 2.48; H5 0.06 0.01 3.19; C6 1.60 1.35 2.22; H7 1.24 2.32 2.56; C8 2.96 1.06 1.88; H9 3.79 1.74 2.04; C10 3.12 -0.41 1.88; H11 4.07 -0.90 2.04; C12 -2.53 -0.28 1.32; O13 -2.65 -0.30 2.50; Ru(s) 0.07 -1.43 -1.50; Ru(s) -0.24 1.41 -1.50; Ru(s) -2.28 -0.25 -0.56; Ru(s) 2.28 -1.11 -0.08; Ru(s) 2.00 1.57 -0.08"}}, "notes_on_the_results": {"doubts": ["RuCp(CO)* has a ring that lies on the slab, and holds its Ru by only one carbon, so it's well on the way to splitting.", "Ru(Cp)* has a ring that lies on the slab, and holds its Ru by only one carbon, so it's well on the way to splitting."]}, "run_times": ["a search for a fragment's poses with the learned potential PET-MAD (93 atoms): 1,435 s on 16 vCPUs (Intel Xeon).", "a search for a step's saddles with the learned potential PET-MAD (93 atoms): 970 s on 16 vCPUs (AMD EPYC).", "rev-vdW-DF2 search for a saddle and its ends in our DFT code, with the learned potential PET-MAD choosing the steps, 2 runs (93 atoms): 586 to 1,671 s each on 16 vCPUs (AMD EPYC).", "rev-vdW-DF2 relaxation of a slab in our DFT code (80 atoms): 45 s on 16 vCPUs (AMD EPYC).", "rev-vdW-DF2 single point on a slab in our DFT code, with a search for lower electronic states, 3 runs (80 to 93 atoms): 31 to 443 s each on 16 vCPUs (AMD EPYC).", "r²SCAN+rVV10 single point on a slab in our DFT code, with a search for lower electronic states, 2 runs (80 to 93 atoms): 170 to 652 s each on 16 vCPUs (AMD EPYC, Intel Xeon).", "optB88-vdW single point on a slab in our DFT code, with a search for lower electronic states, 2 runs (80 to 93 atoms): 45 to 158 s each on 16 vCPUs (AMD EPYC).", "RPBE single point on a slab in our DFT code, with a search for lower electronic states, 2 runs (80 to 93 atoms): 39 to 82 s each on 16 vCPUs (AMD EPYC).", "searches for saddles and their ends with a learned potential, and not DFT (93 atoms): 25 s on one shared H100.", "rev-vdW-DF2 force constants of an adsorbate by finite differences in our DFT code, 3 runs (93 atoms): 552 to 2,416 s each on 16 vCPUs (AMD EPYC, Intel Xeon)."]}